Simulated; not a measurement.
{"formula": "CuCl", "space_group": "F-43m", "property": "surface energy and band edges", "of": {"face": "(1 0 0)", "termination": "half a plane of Cu, with Cl at 1.34 Å beneath it as cut"}, "method": {"name": "r²SCAN on a slab, with HSE06 for the band edges that are marked so", "program": "dft", "known_error": "In our tests on ten faces, ionisation energies were on average 0.4 eV off in HSE06 and 0.8 in r²SCAN, and up to 1.1 and 1.7 too low (MgO), and seven faces' affinities 0.3 and 0.4 eV off on average, and up to 0.9 and 1.2; the surface energy is untested."}, "notes": ["The cut leaves half of one plane on each side, and a face that ends in a whole plane can have very different values.", "The cut breaks 13.9 Cu–Cl (2.32 Å) bonds per nm², for the two new faces together.", "The slab is bare and stoichiometric. A learned potential (PET-OMat) chose its cut and starting positions, from which r²SCAN relaxed it, with its middle held. A reconstruction may have been missed.", "The remaining notes are on the crystal's structure and ground state.", "Another structure of this formula, one from Alexandria in space group I4/m, lies 24 meV per atom below the crystal.", "A real form can lie above another if it is made at high pressure or temperature. DFT can also misrank two forms, as r²SCAN puts rutile above anatase, and hcp Co above bcc.", "r²SCAN binds monovalent Cu in halides too weakly against divalent Cu and the metal, by 0.3 to 0.5 eV for each Cu atom in our tests against measurement. So it makes the real CuCl, CuBr and CuI unstable, and halides with less Cu too stable.", "r²SCAN puts Cu's and Ag's filled d levels too high, so such a compound's gap is typically 1 to 2 eV too narrow, and can close."], "caution": "Some of these results are doubtful; see the notes after them.", "structure": {"cell": {"a": 5.357}, "sites": [["Cu", "4a", 0, 0, 0], ["Cl", "4c", 0.25, 0.25, 0.25]], "relaxed_in": "r²SCAN", "starting_structure": "a measured one from the Crystallography Open Database", "slab": {"atoms": 32, "thickness_A": 21.4, "surface_cell": {"a": 5.36, "b": 5.36, "gamma": 90.0}}}, "values": {"surface_energy_J_per_m2": 0.11, "ionisation_energy_eV": 4.76, "electron_affinity_eV": 3.79, "ionisation_energy_hse06_eV": 5.77, "electron_affinity_hse06_eV": 3.36, "gap_at_face_eV": 0.97, "tensile_surface_stress_averaged_over_directions_N_per_m": 0.1, "outer_atoms_move_out_from_slab_middle_A": {"Cu": -1.4}}, "ground_state": {"method": "r²SCAN", "program": "dft", "energy_above_hull_meV_per_atom": 53, "magnetic_order": "none"}, "notes_on_the_results": {"notes": ["Relaxing moves Cu atoms by up to 1.4 Å, so the values are of a face that has rearranged, and may no longer end as it was cut.", "The face is weakly bound and r²SCAN lacks long-range dispersion forces, so its surface energy may be too low."]}, "run_times": {"this_property": ["The learned potential PET-OMat, first guess at the structure, which DFT may not use (2 atoms): 10 s on 4 vCPUs (AMD EPYC).", "The learned potential PET-OMat, screening and relaxations of candidate slabs, 4 runs (at most 128 atoms): from 27 s (1 face) to 2.5 min (7 faces) on 16 vCPUs, summing to 6.0 min.", "r²SCAN relaxation in a fixed cell, 9 runs (cell with vacuum): from 15 s (16 atoms, 30 k-points, 4 steps) to 2.1 min (52 atoms, 10 k-points, 6 steps) on 16 vCPUs, summing to 7.0 min.", "r²SCAN single point, 12 runs: from 17 s (2 atoms, 864 k-points) to 98 s (22 atoms, 48 k-points, cell with vacuum) on 4 vCPUs (Intel Xeon), summing to 8.6 min.", "r²SCAN single point, 14 runs: from 12 s (32 atoms, 36 k-points, cell with vacuum) to 6.8 min (72 atoms, 56 k-points, cell with vacuum) on 16 vCPUs, summing to 20 min.", "r²SCAN single point with band energies, 3 runs (cell with vacuum): from 22 s (32 atoms, 36 k-points, bands at 17 k-points) to 98 s (44 atoms, 24 k-points, bands at 21 k-points) on 16 vCPUs, summing to 3.0 min.", "r²SCAN single point with band energies, 2 runs (2 atoms, bands at 1 k-point): 7 s (7×7×7 k-mesh) and 7 s (8×8×8 k-mesh) on 4 vCPUs (Intel Xeon).", "HSE06 single point (2 atoms, 7×7×7 k-mesh): 6 s on 16 vCPUs (AMD EPYC).", "HSE06 single point, 2 runs (cell with vacuum): 24 s (24 atoms, 9 k-points) and 84 s (32 atoms, 10 k-points) on 16 vCPUs (AMD EPYC).", "Together these used 11 vCPU-hours.", "These runs were for 8 cuts of its faces together."]}}